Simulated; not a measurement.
{"formula": "Hf3TiN4", "space_group": "Pm-3m", "property": "Bader charges", "method": {"name": "r²SCAN, with Bader's analysis of the density", "program": "our DFT code", "known_error": "In our tests on over 100 crystals, our DFT code's and VASP's mean charges of an element differed by 0.01 e in the median, and by about 0.3 e at most, in perchlorates, where our DFT code's match a calculation with all the electrons."}, "notes": ["A Bader charge is not an oxidation state: in a salt it's usually smaller, and in an alloy it also counts how the atoms share the space.", "Our own script averages the atoms' charges, and gives any maximum of the density on a bond between two like atoms of a non-metal or metalloid to those atoms.", "Electrons between the atoms, as in an electride, count as an atom's unless the density has a maximum there.", "The values leave out spin–orbit coupling."], "caution": "The crystal's structure or ground state is in some doubt; see the notes after the results.", "structure": {"cell": {"a": 4.469}, "sites": [["Hf", "3c", 0, 0.5, 0.5], ["Ti", "1a", 0, 0, 0], ["N", "1b", 0.5, 0.5, 0.5], ["N", "3d", 0.5, 0, 0]], "relaxed_in": "r²SCAN", "starting_structure": "an ordered model of a disordered alloy, made by putting other elements into a structure from the Materials Project or the Crystallography Open Database and relaxing it with the learned potential PET-OMat"}, "values": {"mean_charges_e": {"Hf": 2.09, "Ti": 1.68, "N": -1.99}, "mean_basin_volumes_Å3": {"Hf": 10.8, "Ti": 8.8, "N": 12.0}}, "ground_state": {"method": "r²SCAN", "program": "our DFT code", "energy_above_hull_meV_per_atom": 42, "magnetic_order": "antiferromagnetic"}, "notes_on_the_results": {"notes": ["The remaining notes are on the crystal's structure and ground state.", "Only some starts reach its moments, and DFT often gives such a metal moments that the real one lacks, so this one's may not be real.", "Relaxing the crystal in its magnetic order failed or led to another order, so its structure is not its own minimum."]}, "run_times": {"this_property": ["Our DFT code, r²SCAN single point with Bader charges (16 atoms, 504 k-points, spin-polarised): 27 s on 16 vCPUs (AMD EPYC)."]}}